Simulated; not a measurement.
{"series": "insertion in a surface bond, as the face changes (reaction: SiCl₂(g) + H* → SiHCl₂*; crystal: Ge; cover of the other sites: H; at a surface Ge atom)", "what_changes": "the face", "about": "These values are gathered from the members' own records, and the series may have further members that aren't given here. A pair of members is compared in the methods that have both. The methods disagree on it if two put it in opposite orders, each by more than any stated margin, and it's otherwise too close to tell if one is within that margin. Signs are counted likewise. A percentage is null where the mean size is within the margin. Agreement between methods doesn't show that they're right.", "quantities": [{"quantity": "the barrier from the lowest earlier minimum on the surface to the saddle, in eV", "methods_and_checks": ["Plane-wave PAW DFT on slabs in the DFT code, with no zero-point terms. A learned potential proposed the structures, r²SCAN+rVV10 converged them, and any other method is a single point on those. This sort of step hasn't been checked against measurements. Where 17 of our saddles' energies from the gas were set against experiments, mostly for small molecules on silicon and metals, r²SCAN+rVV10 was off by 0.38 eV on average (70% of their mean size), and too low in 16. On the same structures the error was 0.30 eV (55%) in rev-vdW-DF2, 0.28 eV (51%) in RPBE. RPBE has no dispersion term, so can put a state that dispersion binds, as it does a large adsorbed molecule, far too high. The methods' agreement is therefore also counted without it. A value “on a cluster” is a hybrid's on the slab, corrected to the named method on a cluster that is cut from it, and so isn't independent of that hybrid's."], "members": [{"member": "(001)-2×1", "r²SCAN+rVV10": 0.62, "CCSD(T) on a cluster": 0.79, "HSE06-D3(BJ)": 0.64, "rev-vdW-DF2": 0.66, "RPBE": 0.51, "ωB97M-V": 0.85}, {"member": "(110)", "r²SCAN+rVV10": 0.66, "CCSD(T) on a cluster": 0.77, "HSE06-D3(BJ)": 0.68, "rev-vdW-DF2": 0.72, "RPBE": 0.75, "ωB97M-V": 0.82}, {"member": "(111)", "r²SCAN+rVV10": 0.48, "CCSD(T) on a cluster": 0.59, "HSE06-D3(BJ)": 0.51, "rev-vdW-DF2": 0.56, "RPBE": 0.61, "ωB97M-V": 0.64}], "agreement": {"margin": 0.03, "all methods but CCSD(T) on a cluster and RPBE": {"on_each_member's_sign": {"agree": 3, "disagree": 0}, "on_each_pair's_order": {"agree": 2, "disagree": 0, "too_close_to_tell": 1}}, "all methods": {"on_each_member's_sign": {"agree": 3, "disagree": 0}, "on_each_pair's_order": {"agree": 1, "disagree": 1, "too_close_to_tell": 1}}, "HSE06-D3(BJ) against r²SCAN+rVV10": {"on_each_member's_sign": {"agree": 3, "disagree": 0}, "on_each_pair's_order": {"agree": 3, "disagree": 0}, "mean_difference": 0.0233, "mean_absolute_difference_as_percent_of_the_mean_size": 4.0, "mean_absolute_difference_in_changes_between_members_as_percent_of_their_mean_size": 5.6}, "rev-vdW-DF2 against r²SCAN+rVV10": {"on_each_member's_sign": {"agree": 3, "disagree": 0}, "on_each_pair's_order": {"agree": 3, "disagree": 0}, "mean_difference": 0.06, "mean_absolute_difference_as_percent_of_the_mean_size": 10.2, "mean_absolute_difference_in_changes_between_members_as_percent_of_their_mean_size": 22.2}, "ωB97M-V against r²SCAN+rVV10": {"on_each_member's_sign": {"agree": 3, "disagree": 0}, "on_each_pair's_order": {"agree": 2, "disagree": 0, "too_close_to_tell": 1}, "mean_difference": 0.183, "mean_absolute_difference_as_percent_of_the_mean_size": 31.2, "mean_absolute_difference_in_changes_between_members_as_percent_of_their_mean_size": 38.9}, "CCSD(T) on a cluster against r²SCAN+rVV10": {"on_each_member's_sign": {"agree": 3, "disagree": 0}, "on_each_pair's_order": {"agree": 2, "disagree": 0, "too_close_to_tell": 1}, "mean_difference": 0.13, "mean_absolute_difference_as_percent_of_the_mean_size": 22.2, "mean_absolute_difference_in_changes_between_members_as_percent_of_their_mean_size": 33.3}, "RPBE against r²SCAN+rVV10": {"on_each_member's_sign": {"agree": 3, "disagree": 0}, "on_each_pair's_order": {"agree": 2, "disagree": 1}, "mean_difference": 0.0367, "mean_absolute_difference_as_percent_of_the_mean_size": 18.7, "mean_absolute_difference_in_changes_between_members_as_percent_of_their_mean_size": 133.3}}}, {"quantity": "the largest rise on the whole way from the reactants to the products, any desorption included, in eV", "methods_and_checks": ["Plane-wave PAW DFT on slabs in the DFT code, with no zero-point terms. A learned potential proposed the structures, r²SCAN+rVV10 converged them, and any other method is a single point on those. This sort of step hasn't been checked against measurements. Where 17 of our saddles' energies from the gas were set against experiments, mostly for small molecules on silicon and metals, r²SCAN+rVV10 was off by 0.38 eV on average (70% of their mean size), and too low in 16. On the same structures the error was 0.30 eV (55%) in rev-vdW-DF2, 0.28 eV (51%) in RPBE. RPBE has no dispersion term, so can put a state that dispersion binds, as it does a large adsorbed molecule, far too high. The methods' agreement is therefore also counted without it. A value “on a cluster” is a hybrid's on the slab, corrected to the named method on a cluster that is cut from it, and so isn't independent of that hybrid's."], "members": [{"member": "(001)-2×1", "r²SCAN+rVV10": 0.62, "CCSD(T) on a cluster": 0.79, "HSE06-D3(BJ)": 0.64, "rev-vdW-DF2": 0.66, "RPBE": 0.66, "ωB97M-V": 0.85}, {"member": "(110)", "r²SCAN+rVV10": 0.66, "CCSD(T) on a cluster": 0.77, "HSE06-D3(BJ)": 0.68, "rev-vdW-DF2": 0.72, "RPBE": 0.75, "ωB97M-V": 0.82}, {"member": "(111)", "r²SCAN+rVV10": 0.48, "CCSD(T) on a cluster": 0.59, "HSE06-D3(BJ)": 0.51, "rev-vdW-DF2": 0.56, "RPBE": 0.61, "ωB97M-V": 0.64}], "agreement": {"margin": 0.03, "all methods but CCSD(T) on a cluster and RPBE": {"on_each_member's_sign": {"agree": 3, "disagree": 0}, "on_each_pair's_order": {"agree": 2, "disagree": 0, "too_close_to_tell": 1}}, "all methods": {"on_each_member's_sign": {"agree": 3, "disagree": 0}, "on_each_pair's_order": {"agree": 2, "disagree": 0, "too_close_to_tell": 1}}, "HSE06-D3(BJ) against r²SCAN+rVV10": {"on_each_member's_sign": {"agree": 3, "disagree": 0}, "on_each_pair's_order": {"agree": 3, "disagree": 0}, "mean_difference": 0.0233, "mean_absolute_difference_as_percent_of_the_mean_size": 4.0, "mean_absolute_difference_in_changes_between_members_as_percent_of_their_mean_size": 5.6}, "rev-vdW-DF2 against r²SCAN+rVV10": {"on_each_member's_sign": {"agree": 3, "disagree": 0}, "on_each_pair's_order": {"agree": 3, "disagree": 0}, "mean_difference": 0.06, "mean_absolute_difference_as_percent_of_the_mean_size": 10.2, "mean_absolute_difference_in_changes_between_members_as_percent_of_their_mean_size": 22.2}, "ωB97M-V against r²SCAN+rVV10": {"on_each_member's_sign": {"agree": 3, "disagree": 0}, "on_each_pair's_order": {"agree": 2, "disagree": 0, "too_close_to_tell": 1}, "mean_difference": 0.183, "mean_absolute_difference_as_percent_of_the_mean_size": 31.2, "mean_absolute_difference_in_changes_between_members_as_percent_of_their_mean_size": 38.9}, "CCSD(T) on a cluster against r²SCAN+rVV10": {"on_each_member's_sign": {"agree": 3, "disagree": 0}, "on_each_pair's_order": {"agree": 2, "disagree": 0, "too_close_to_tell": 1}, "mean_difference": 0.13, "mean_absolute_difference_as_percent_of_the_mean_size": 22.2, "mean_absolute_difference_in_changes_between_members_as_percent_of_their_mean_size": 33.3}, "RPBE against r²SCAN+rVV10": {"on_each_member's_sign": {"agree": 3, "disagree": 0}, "on_each_pair's_order": {"agree": 3, "disagree": 0}, "mean_difference": 0.0867, "mean_absolute_difference_as_percent_of_the_mean_size": 14.8, "mean_absolute_difference_in_changes_between_members_as_percent_of_their_mean_size": 50.0}}}, {"quantity": "the saddle's energy from the gas, in eV", "methods_and_checks": ["Plane-wave PAW DFT on slabs in the DFT code, with no zero-point terms. A learned potential proposed the structures, r²SCAN+rVV10 converged them, and any other method is a single point on those. This sort of step hasn't been checked against measurements. Where 17 of our saddles' energies from the gas were set against experiments, mostly for small molecules on silicon and metals, r²SCAN+rVV10 was off by 0.38 eV on average (70% of their mean size), and too low in 16. On the same structures the error was 0.30 eV (55%) in rev-vdW-DF2, 0.28 eV (51%) in RPBE. RPBE has no dispersion term, so can put a state that dispersion binds, as it does a large adsorbed molecule, far too high. The methods' agreement is therefore also counted without it. A value “on a cluster” is a hybrid's on the slab, corrected to the named method on a cluster that is cut from it, and so isn't independent of that hybrid's."], "members": [{"member": "(001)-2×1", "r²SCAN+rVV10": -0.1, "CCSD(T) on a cluster": 0.21, "HSE06-D3(BJ)": -0.22, "rev-vdW-DF2": 0.03, "RPBE": 0.66, "ωB97M-V": 0.27}, {"member": "(110)", "r²SCAN+rVV10": 0.02, "CCSD(T) on a cluster": 0.35, "HSE06-D3(BJ)": -0.08, "rev-vdW-DF2": 0.13, "RPBE": 0.69, "ωB97M-V": 0.4}, {"member": "(111)", "r²SCAN+rVV10": -0.05, "CCSD(T) on a cluster": 0.27, "HSE06-D3(BJ)": -0.16, "rev-vdW-DF2": 0.08, "RPBE": 0.63, "ωB97M-V": 0.32}], "agreement": {"margin": 0.03, "all methods but CCSD(T) on a cluster and RPBE": {"on_each_member's_sign": {"agree": 0, "disagree": 3}, "on_each_pair's_order": {"agree": 3, "disagree": 0}}, "all methods": {"on_each_member's_sign": {"agree": 0, "disagree": 3}, "on_each_pair's_order": {"agree": 1, "disagree": 0, "too_close_to_tell": 2}}, "HSE06-D3(BJ) against r²SCAN+rVV10": {"on_each_member's_sign": {"agree": 2, "disagree": 0, "too_close_to_tell": 1}, "on_each_pair's_order": {"agree": 3, "disagree": 0}, "mean_difference": -0.11, "mean_absolute_difference_as_percent_of_the_mean_size": 194.1, "mean_absolute_difference_in_changes_between_members_as_percent_of_their_mean_size": 16.7}, "rev-vdW-DF2 against r²SCAN+rVV10": {"on_each_member's_sign": {"agree": 0, "disagree": 1, "too_close_to_tell": 2}, "on_each_pair's_order": {"agree": 3, "disagree": 0}, "mean_difference": 0.123, "mean_absolute_difference_as_percent_of_the_mean_size": 217.6, "mean_absolute_difference_in_changes_between_members_as_percent_of_their_mean_size": 16.7}, "ωB97M-V against r²SCAN+rVV10": {"on_each_member's_sign": {"agree": 0, "disagree": 2, "too_close_to_tell": 1}, "on_each_pair's_order": {"agree": 3, "disagree": 0}, "mean_difference": 0.373, "mean_absolute_difference_as_percent_of_the_mean_size": 658.8, "mean_absolute_difference_in_changes_between_members_as_percent_of_their_mean_size": 8.3}, "CCSD(T) on a cluster against r²SCAN+rVV10": {"on_each_member's_sign": {"agree": 0, "disagree": 2, "too_close_to_tell": 1}, "on_each_pair's_order": {"agree": 3, "disagree": 0}, "mean_difference": 0.32, "mean_absolute_difference_as_percent_of_the_mean_size": 564.7, "mean_absolute_difference_in_changes_between_members_as_percent_of_their_mean_size": 16.7}, "RPBE against r²SCAN+rVV10": {"on_each_member's_sign": {"agree": 0, "disagree": 2, "too_close_to_tell": 1}, "on_each_pair's_order": {"agree": 1, "disagree": 0, "too_close_to_tell": 2}, "mean_difference": 0.703, "mean_absolute_difference_as_percent_of_the_mean_size": 1241.2, "mean_absolute_difference_in_changes_between_members_as_percent_of_their_mean_size": 75.0}}}, {"quantity": "the adsorption energy, in eV", "methods_and_checks": ["Plane-wave PAW DFT on slabs in the DFT code, with no zero-point terms. A learned potential proposed the structures, r²SCAN+rVV10 converged them, and any other method is a single point on those. This sort of step hasn't been checked against measurements. Where 17 of our saddles' energies from the gas were set against experiments, mostly for small molecules on silicon and metals, r²SCAN+rVV10 was off by 0.38 eV on average (70% of their mean size), and too low in 16. On the same structures the error was 0.30 eV (55%) in rev-vdW-DF2, 0.28 eV (51%) in RPBE. RPBE has no dispersion term, so can put a state that dispersion binds, as it does a large adsorbed molecule, far too high. The methods' agreement is therefore also counted without it. A value “on a cluster” is a hybrid's on the slab, corrected to the named method on a cluster that is cut from it, and so isn't independent of that hybrid's."], "members": [{"member": "(001)-2×1", "r²SCAN+rVV10": -0.73, "CCSD(T) on a cluster": -0.58, "HSE06-D3(BJ)": -0.87, "rev-vdW-DF2": -0.63, "RPBE": 0.15, "ωB97M-V": -0.58}, {"member": "(110)", "r²SCAN+rVV10": -0.64, "CCSD(T) on a cluster": -0.42, "HSE06-D3(BJ)": -0.76, "rev-vdW-DF2": -0.59, "RPBE": -0.06, "ωB97M-V": -0.41}, {"member": "(111)", "r²SCAN+rVV10": -0.52, "CCSD(T) on a cluster": -0.33, "HSE06-D3(BJ)": -0.67, "rev-vdW-DF2": -0.48, "RPBE": 0.02, "ωB97M-V": -0.32}], "agreement": {"margin": 0.03, "all methods but CCSD(T) on a cluster and RPBE": {"on_each_member's_sign": {"agree": 3, "disagree": 0}, "on_each_pair's_order": {"agree": 3, "disagree": 0}}, "all methods": {"on_each_member's_sign": {"agree": 1, "disagree": 1, "too_close_to_tell": 1}, "on_each_pair's_order": {"agree": 1, "disagree": 2}}, "HSE06-D3(BJ) against r²SCAN+rVV10": {"on_each_member's_sign": {"agree": 3, "disagree": 0}, "on_each_pair's_order": {"agree": 3, "disagree": 0}, "mean_difference": -0.137, "mean_absolute_difference_as_percent_of_the_mean_size": 21.7, "mean_absolute_difference_in_changes_between_members_as_percent_of_their_mean_size": 14.3}, "rev-vdW-DF2 against r²SCAN+rVV10": {"on_each_member's_sign": {"agree": 3, "disagree": 0}, "on_each_pair's_order": {"agree": 3, "disagree": 0}, "mean_difference": 0.0633, "mean_absolute_difference_as_percent_of_the_mean_size": 10.1, "mean_absolute_difference_in_changes_between_members_as_percent_of_their_mean_size": 28.6}, "ωB97M-V against r²SCAN+rVV10": {"on_each_member's_sign": {"agree": 3, "disagree": 0}, "on_each_pair's_order": {"agree": 3, "disagree": 0}, "mean_difference": 0.193, "mean_absolute_difference_as_percent_of_the_mean_size": 30.7, "mean_absolute_difference_in_changes_between_members_as_percent_of_their_mean_size": 38.1}, "CCSD(T) on a cluster against r²SCAN+rVV10": {"on_each_member's_sign": {"agree": 3, "disagree": 0}, "on_each_pair's_order": {"agree": 3, "disagree": 0}, "mean_difference": 0.187, "mean_absolute_difference_as_percent_of_the_mean_size": 29.6, "mean_absolute_difference_in_changes_between_members_as_percent_of_their_mean_size": 33.3}, "RPBE against r²SCAN+rVV10": {"on_each_member's_sign": {"agree": 1, "disagree": 1, "too_close_to_tell": 1}, "on_each_pair's_order": {"agree": 1, "disagree": 2}, "mean_difference": 0.667, "mean_absolute_difference_as_percent_of_the_mean_size": 105.8, "mean_absolute_difference_in_changes_between_members_as_percent_of_their_mean_size": 161.9}}}, {"quantity": "the reaction energy, in eV", "methods_and_checks": ["Plane-wave PAW DFT on slabs in the DFT code, with no zero-point terms. A learned potential proposed the structures, r²SCAN+rVV10 converged them, and any other method is a single point on those. This sort of step hasn't been checked against measurements. Where 17 of our saddles' energies from the gas were set against experiments, mostly for small molecules on silicon and metals, r²SCAN+rVV10 was off by 0.38 eV on average (70% of their mean size), and too low in 16. On the same structures the error was 0.30 eV (55%) in rev-vdW-DF2, 0.28 eV (51%) in RPBE. RPBE has no dispersion term, so can put a state that dispersion binds, as it does a large adsorbed molecule, far too high. The methods' agreement is therefore also counted without it. A value “on a cluster” is a hybrid's on the slab, corrected to the named method on a cluster that is cut from it, and so isn't independent of that hybrid's."], "members": [{"member": "(001)-2×1", "r²SCAN+rVV10": -2.2, "CCSD(T) on a cluster": -2.13, "HSE06-D3(BJ)": -2.33, "rev-vdW-DF2": -1.87, "RPBE": -1.22, "ωB97M-V": -2.0}, {"member": "(110)", "r²SCAN+rVV10": -2.1, "CCSD(T) on a cluster": -2.0, "HSE06-D3(BJ)": -2.21, "rev-vdW-DF2": -1.77, "RPBE": -1.18, "ωB97M-V": -1.88}, {"member": "(111)", "r²SCAN+rVV10": -2.11, "CCSD(T) on a cluster": -2.02, "HSE06-D3(BJ)": -2.25, "rev-vdW-DF2": -1.8, "RPBE": -1.25, "ωB97M-V": -1.9}], "agreement": {"margin": 0.03, "all methods but CCSD(T) on a cluster and RPBE": {"on_each_member's_sign": {"agree": 3, "disagree": 0}, "on_each_pair's_order": {"agree": 2, "disagree": 0, "too_close_to_tell": 1}}, "all methods": {"on_each_member's_sign": {"agree": 3, "disagree": 0}, "on_each_pair's_order": {"agree": 1, "disagree": 0, "too_close_to_tell": 2}}, "HSE06-D3(BJ) against r²SCAN+rVV10": {"on_each_member's_sign": {"agree": 3, "disagree": 0}, "on_each_pair's_order": {"agree": 2, "disagree": 0, "too_close_to_tell": 1}, "mean_difference": -0.127, "mean_absolute_difference_as_percent_of_the_mean_size": 5.9, "mean_absolute_difference_in_changes_between_members_as_percent_of_their_mean_size": 30.0}, "rev-vdW-DF2 against r²SCAN+rVV10": {"on_each_member's_sign": {"agree": 3, "disagree": 0}, "on_each_pair's_order": {"agree": 2, "disagree": 0, "too_close_to_tell": 1}, "mean_difference": 0.323, "mean_absolute_difference_as_percent_of_the_mean_size": 15.1, "mean_absolute_difference_in_changes_between_members_as_percent_of_their_mean_size": 20.0}, "ωB97M-V against r²SCAN+rVV10": {"on_each_member's_sign": {"agree": 3, "disagree": 0}, "on_each_pair's_order": {"agree": 2, "disagree": 0, "too_close_to_tell": 1}, "mean_difference": 0.21, "mean_absolute_difference_as_percent_of_the_mean_size": 9.8, "mean_absolute_difference_in_changes_between_members_as_percent_of_their_mean_size": 20.0}, "CCSD(T) on a cluster against r²SCAN+rVV10": {"on_each_member's_sign": {"agree": 3, "disagree": 0}, "on_each_pair's_order": {"agree": 2, "disagree": 0, "too_close_to_tell": 1}, "mean_difference": 0.0867, "mean_absolute_difference_as_percent_of_the_mean_size": 4.1, "mean_absolute_difference_in_changes_between_members_as_percent_of_their_mean_size": 30.0}, "RPBE against r²SCAN+rVV10": {"on_each_member's_sign": {"agree": 3, "disagree": 0}, "on_each_pair's_order": {"agree": 1, "disagree": 0, "too_close_to_tell": 2}, "mean_difference": 0.92, "mean_absolute_difference_as_percent_of_the_mean_size": 43.1, "mean_absolute_difference_in_changes_between_members_as_percent_of_their_mean_size": 120.0}}}]}